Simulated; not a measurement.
{"material": "amorphous Ta₂O₅ on InAs", "family": "amorphous insulators on silicon, germanium and other cubic channels", "design": {"channel": "InAs", "host": "Ta", "guest": null, "share": 0.2, "nitrogen": 0}, "what": "one periodic stack of amorphous Ta₂O₅ and InAs(001), with two interfaces", "formula": "In48Ta42As40O117", "method": "A stack is periodic, with two abrupt interfaces on InAs(001), and has no native oxide, interlayer, hydrogen or fixed charge. Both of the channel's faces end in In. The insulator has just enough extra anions to take the electrons of the faces' cut bonds. The insulator was melted and quenched between the faces by the learned potential PET-MAD, with every mass set to 25 u, under restraints that keep the channel whole, its back bonds free of anions, the anions apart and the film unpolarised. Then r²SCAN relaxed it for up to about eight steps at one k-point, with the channel's inner planes held, and lined up the two sides by the potentials at their atoms. The insulator's edges are medians over 6 cells of the glass alone, which PET-MAD quenched and r²SCAN relaxed. They are from PBE0 with 1/ε∞ of exact exchange, in one snapshot of PET-MAD's zero-point and 300 K vibrations. The channel's edges are HSE06's at r²SCAN's lattice, with the valence edge raised as spin–orbit coupling raises r²SCAN's. The code is our DFT code, but for the channel's lattice and spin–orbit shift and the glass's ε∞, which are VASP's.", "check_against_measurements": {"summary": "This method failed its check, against internal photoemission from one group on 12 channels and photoemission from seven groups on silicon. Between channels, a change in the insulator's conduction edge over the channel's valence edge was 0.68 eV off (root mean square), where 0.5 was allowed and predicting no change gives 0.70. A change of insulator was 0.69 eV off for electrons, against 0.64, and 0.87 for holes, against 0.92. Without silica, both were about twice as far off as predicting no change. Against internal photoemission, the conduction edges of insulators other than silica lay 0.5 eV too low on silicon, on average, and 0.5 eV too high on germanium. Barriers for holes were 0.7 eV too high on average, and Al₂O₃'s and HfO₂'s on silicon 0.9 to 2.3 eV too high. Nine of the alloy channels weren't compared, SiGe among them. The channel's gap, which the barrier for electrons subtracts, is unchecked, as are the density, the permittivity and the bonds.", "properties": {}}, "caveats": ["The potential feels no long-range field, and it sets where the ions near the interface end up, and so the interface's dipole. Melting eight pairs again in r²SCAN moved their mean barriers by up to 0.7 eV, and the standard errors leave that out.", "A stack has a gap if r²SCAN gives it over 0.3 eV at its one k-point. The others are averaged in, and the mean is unsound if they are the majority.", "By our own rule, a cell is partly crystallised if its cations' strongest Bragg peak is over half a perfect crystal's. Glassy ones have 0.15 to 0.4 of it, and some lie between.", "The hybrid's gaps of these glasses can miss those of real films by about 2 eV either way. Silica's is 9.9 eV against a measured 8.9 (Afanas'ev and Stesmans, 2000)."], "this_stack": {"electron_barrier_ev": 2.45, "hole_barrier_ev": 2.993, "r2scan_gap_at_one_k_point_ev": 1.156}, "mean_of_all_stacks": {"electron_barrier_ev": 2.494, "hole_barrier_ev": 2.949, "percent_with_a_gap": 100.0}, "partly_crystallised": false, "strongest_bragg_peak_of_the_cations": 0.191, "mean_atom_of_the_channel_faces": {"bonds_to_insulator_anions": 2.625, "bonds_to_insulator_cations": 0.0, "bonds_along_the_face": 0.0, "share_with_under_four_bonds": 0.0}, "largest_force_left_ev_angstrom": 0.349, "quench_ps": 13.8, "structure_from_learned_potential": {"lattice_angstrom": [[12.219, 0.0, 0.0], [0.0, 12.219, 0.0], [0.0, 0.0, 32.81]], "sites_fractional": [["In", 0.9602, 0.9317, 0.4765], ["In", 0.2464, 0.2521, 0.4649], ["In", 0.983, 0.4841, 0.4578], ["In", 0.2666, 0.8113, 0.4703], ["In", 0.4697, 0.0586, 0.491], ["In", 0.7438, 0.246, 0.4747], ["In", 0.5077, 0.5522, 0.4543], ["In", 0.7338, 0.7487, 0.4479], ["As", 0.1244, 0.3716, 0.416], ["As", 0.3787, 0.1256, 0.4201], ["As", 0.1137, 0.8775, 0.4208], ["As", 0.3553, 0.6469, 0.4131], ["As", 0.624, 0.3792, 0.4239], ["As", 0.8676, 0.1061, 0.4307], ["As", 0.6052, 0.8964, 0.4198], ["As", 0.872, 0.6183, 0.4127], ["In", 0.9928, 0.2377, 0.3753], ["In", 0.2508, 0.0022, 0.3733], ["In", 0.0024, 0.7484, 0.371], ["In", 0.2516, 0.5007, 0.3708], ["In", 0.5024, 0.2529, 0.374], ["In", 0.7459, 0.9977, 0.3739], ["In", 0.5033, 0.7563, 0.3716], ["In", 0.7425, 0.4897, 0.3707], ["As", 0.125, 0.125, 0.3259], ["As", 0.375, 0.375, 0.3259], ["As", 0.125, 0.625, 0.3259], ["As", 0.375, 0.875, 0.3259], ["As", 0.625, 0.125, 0.3259], ["As", 0.875, 0.375, 0.3259], ["As", 0.625, 0.625, 0.3259], ["As", 0.875, 0.875, 0.3259], ["In", 0.0, 0.0, 0.2793], ["In", 0.25, 0.25, 0.2793], ["In", 0.0, 0.5, 0.2793], ["In", 0.25, 0.75, 0.2793], ["In", 0.5, 0.0, 0.2793], ["In", 0.75, 0.25, 0.2793], ["In", 0.5, 0.5, 0.2793], ["In", 0.75, 0.75, 0.2793], ["As", 0.125, 0.375, 0.2328], ["As", 0.375, 0.125, 0.2328], ["As", 0.125, 0.875, 0.2328], ["As", 0.375, 0.625, 0.2328], ["As", 0.625, 0.375, 0.2328], ["As", 0.875, 0.125, 0.2328], ["As", 0.625, 0.875, 0.2328], ["As", 0.875, 0.625, 0.2328], ["In", 0.0, 0.25, 0.1862], ["In", 0.25, 0.0, 0.1862], ["In", 0.0, 0.75, 0.1862], ["In", 0.25, 0.5, 0.1862], ["In", 0.5, 0.25, 0.1862], ["In", 0.75, 0.0, 0.1862], ["In", 0.5, 0.75, 0.1862], ["In", 0.75, 0.5, 0.1862], ["As", 0.125, 0.125, 0.1397], ["As", 0.375, 0.375, 0.1397], ["As", 0.125, 0.625, 0.1397], ["As", 0.375, 0.875, 0.1397], ["As", 0.625, 0.125, 0.1397], ["As", 0.875, 0.375, 0.1397], ["As", 0.625, 0.625, 0.1397], ["As", 0.875, 0.875, 0.1397], ["In", 0.0046, 0.9962, 0.0979], ["In", 0.2557, 0.2454, 0.0927], ["In", 0.0057, 0.4967, 0.0933], ["In", 0.2612, 0.7372, 0.0926], ["In", 0.5024, 0.9989, 0.0919], ["In", 0.745, 0.2537, 0.0922], ["In", 0.5006, 0.5027, 0.0901], ["In", 0.7533, 0.7407, 0.0917], ["As", 0.1343, 0.3739, 0.0478], ["As", 0.3779, 0.1212, 0.0425], ["As", 0.1227, 0.8676, 0.0543], ["As", 0.3922, 0.636, 0.0409], ["As", 0.6285, 0.378, 0.0409], ["As", 0.8861, 0.1239, 0.0541], ["As", 0.6277, 0.8722, 0.0439], ["As", 0.8801, 0.6149, 0.0457], ["In", 0.0087, 0.2405, 0.0038], ["In", 0.2365, 0.9895, 0.0059], ["In", 0.9906, 0.7622, 0.0044], ["In", 0.259, 0.5032, 0.0002], ["In", 0.4825, 0.265, 0.9949], ["In", 0.7856, 0.982, 0.0088], ["In", 0.5041, 0.8103, 0.9825], ["In", 0.7903, 0.4674, 0.9927], ["O", 0.1278, 0.1217, 0.5825], ["O", 0.8925, 0.3898, 0.6855], ["O", 0.7552, 0.4539, 0.589], ["O", 0.7643, 0.2798, 0.5414], ["Ta", 0.3246, 0.3763, 0.6398], ["Ta", 0.7674, 0.6632, 0.9251], ["O", 0.3075, 0.0354, 0.9193], ["O", 0.1513, 0.7713, 0.8881], ["Ta", 0.301, 0.3382, 0.8192], ["O", 0.392, 0.2215, 0.5076], ["O", 0.4923, 0.1624, 0.5828], ["O", 0.9828, 0.0351, 0.9163], ["O", 0.557, 0.0721, 0.8788], ["O", 0.3033, 0.6117, 0.9397], ["O", 0.7153, 0.06, 0.5844], ["Ta", 0.1318, 0.7654, 0.7602], ["O", 0.5237, 0.6933, 0.9366], ["O", 0.3271, 0.6355, 0.6322], ["Ta", 0.2744, 0.3202, 0.9235], ["O", 0.8716, 0.6784, 0.5964], ["O", 0.9592, 0.4058, 0.98], ["O", 0.925, 0.8537, 0.6361], ["O", 0.4756, 0.9932, 0.7243], ["Ta", 0.8761, 0.9141, 0.9135], ["O", 0.3034, 0.9752, 0.4976], ["Ta", 0.9971, 0.71, 0.6342], ["O", 0.1744, 0.2092, 0.9076], ["Ta", 0.5235, 0.7686, 0.5251], ["O", 0.4752, 0.39, 0.6442], ["O", 0.6128, 0.4877, 0.7967], ["Ta", 0.1909, 0.0348, 0.5332], ["O", 0.1029, 0.0064, 0.6625], ["O", 0.604, 0.1855, 0.963], ["O", 0.7567, 0.2557, 0.8062], ["O", 0.3493, 0.3672, 0.9742], ["O", 0.8984, 0.8856, 0.9757], ["O", 0.409, 0.7414, 0.491], ["O", 0.5394, 0.8051, 0.6471], ["O", 0.8335, 0.5713, 0.5265], ["O", 0.4963, 0.4852, 0.9076], ["O", 0.5395, 0.2158, 0.772], ["O", 0.221, 0.7826, 0.5305], ["Ta", 0.6215, 0.4171, 0.616], ["O", 0.1018, 0.7694, 0.6695], ["Ta", 0.2175, 0.8852, 0.6725], ["O", 0.0669, 0.9498, 0.5257], ["O", 0.9992, 0.5629, 0.6579], ["O", 0.8654, 0.5343, 0.9321], ["O", 0.0929, 0.6953, 0.592], ["O", 0.6792, 0.4831, 0.6666], ["O", 0.2886, 0.4716, 0.6843], ["O", 0.3227, 0.7783, 0.6923], ["Ta", 0.2268, 0.7665, 0.9428], ["O", 0.0706, 0.5204, 0.5105], ["O", 0.3146, 0.0325, 0.5762], ["Ta", 0.6384, 0.4378, 0.8895], ["O", 0.1249, 0.1154, 0.9778], ["O", 0.7224, 0.9203, 0.6514], ["O", 0.7294, 0.8177, 0.9184], ["Ta", 0.627, 0.9283, 0.8881], ["O", 0.0526, 0.7114, 0.812], ["O", 0.1576, 0.4213, 0.9451], ["O", 0.9838, 0.5159, 0.7802], ["O", 0.666, 0.2697, 0.6189], ["O", 0.7139, 0.6319, 0.9749], ["O", 0.1565, 0.416, 0.6231], ["Ta", 0.4155, 0.353, 0.5357], ["Ta", 0.3278, 0.6212, 0.6989], ["O", 0.1658, 0.8906, 0.7313], ["O", 0.8547, 0.792, 0.4938], ["Ta", 0.8092, 0.7209, 0.5472], ["O", 0.9557, 0.8647, 0.8669], ["O", 0.6386, 0.9834, 0.7911], ["O", 0.3771, 0.9737, 0.8457], ["O", 0.1265, 0.6893, 0.9742], ["Ta", 0.4804, 0.6717, 0.6284], ["Ta", 0.0462, 0.4146, 0.6671], ["O", 0.1589, 0.9816, 0.8672], ["O", 0.7663, 0.0345, 0.9473], ["O", 0.2406, 0.8397, 0.6161], ["Ta", 0.8506, 0.4215, 0.5448], ["O", 0.3379, 0.3948, 0.5835], ["O", 0.3148, 0.0032, 0.6614], ["Ta", 0.5779, 0.0728, 0.7511], ["Ta", 0.3873, 0.0901, 0.6204], ["O", 0.4013, 0.2258, 0.9212], ["O", 0.1869, 0.459, 0.814], ["O", 0.98, 0.741, 0.7447], ["O", 0.8808, 0.6448, 0.8423], ["O", 0.8727, 0.3783, 0.4879], ["O", 0.4213, 0.6093, 0.8448], ["O", 0.67, 0.0646, 0.7083], ["Ta", 0.0075, 0.4575, 0.9268], ["O", 0.237, 0.5682, 0.5614], ["O", 0.3477, 0.7791, 0.8937], ["O", 0.6143, 0.1532, 0.5097], ["Ta", 0.25, 0.7207, 0.579], ["Ta", 0.5877, 0.9275, 0.679], ["O", 0.6094, 0.6728, 0.4854], ["O", 0.3315, 0.83, 0.9795], ["O", 0.352, 0.2011, 0.8414], ["Ta", 0.4055, 0.1018, 0.8822], ["O", 0.7731, 0.9761, 0.8754], ["O", 0.9129, 0.0824, 0.6178], ["O", 0.4229, 0.4027, 0.7968], ["O", 0.56, 0.5652, 0.6024], ["Ta", 0.6256, 0.3277, 0.795], ["O", 0.5514, 0.6999, 0.7836], ["O", 0.3847, 0.5815, 0.7515], ["O", 0.9825, 0.3051, 0.8074], ["O", 0.7839, 0.7653, 0.7877], ["Ta", 0.0042, 0.7144, 0.8693], ["O", 0.0448, 0.2558, 0.6573], ["Ta", 0.0555, 0.1197, 0.6311], ["O", 0.2026, 0.2794, 0.7806], ["Ta", 0.6439, 0.1844, 0.5683], ["O", 0.4796, 0.6163, 0.6829], ["O", 0.595, 0.836, 0.8447], ["O", 0.628, 0.8425, 0.7283], ["O", 0.2987, 0.3955, 0.8757], ["O", 0.5855, 0.3298, 0.8523], ["Ta", 0.1428, 0.4524, 0.5522], ["O", 0.6974, 0.3682, 0.9336], ["O", 0.8415, 0.2351, 0.9761], ["Ta", 0.6461, 0.8225, 0.7854], ["O", 0.1549, 0.1464, 0.4995], ["Ta", 0.48, 0.5682, 0.7949], ["O", 0.2272, 0.3575, 0.5209], ["O", 0.7814, 0.4264, 0.8555], ["O", 0.1553, 0.9117, 0.9498], ["Ta", 0.0843, 0.3956, 0.7794], ["O", 0.3164, 0.2222, 0.6428], ["O", 0.5168, 0.0271, 0.6431], ["O", 0.8073, 0.5778, 0.742], ["Ta", 0.2635, 0.8737, 0.8548], ["O", 0.0522, 0.58, 0.8956], ["O", 0.6621, 0.7339, 0.5579], ["O", 0.1942, 0.6478, 0.7349], ["O", 0.975, 0.3503, 0.8893], ["Ta", 0.8635, 0.3045, 0.8478], ["O", 0.4286, 0.4655, 0.5005], ["O", 0.4266, 0.7364, 0.5733], ["O", 0.0985, 0.4071, 0.72], ["Ta", 0.9042, 0.6529, 0.7834], ["Ta", 0.8254, 0.9537, 0.6113], ["O", 0.2359, 0.8099, 0.8048], ["O", 0.987, 0.4023, 0.5697], ["Ta", 0.4246, 0.6266, 0.9047], ["O", 0.9151, 0.7394, 0.9218], ["O", 0.555, 0.3592, 0.5609], ["Ta", 0.7728, 0.4576, 0.7094], ["O", 0.8037, 0.2057, 0.8853], ["O", 0.8349, 0.8764, 0.5633], ["O", 0.5398, 0.9151, 0.9341], ["Ta", 0.1358, 0.0556, 0.9211], ["Ta", 0.7415, 0.1883, 0.9399], ["O", 0.5362, 0.9161, 0.52], ["O", 0.6962, 0.3606, 0.7409], ["O", 0.677, 0.591, 0.8868]]}, "structure_after_r2scan": {"lattice_angstrom": [[12.219, 0.0, 0.0], [0.0, 12.219, 0.0], [0.0, 0.0, 32.81]], "sites_fractional": [["In", 0.9503, 0.9534, 0.4757], ["In", 0.2459, 0.2614, 0.4703], ["In", 0.9845, 0.4943, 0.4582], ["In", 0.2605, 0.8424, 0.4777], ["In", 0.4675, 0.0819, 0.4933], ["In", 0.7414, 0.2654, 0.4778], ["In", 0.5104, 0.5627, 0.452], ["In", 0.7325, 0.7606, 0.4508], ["As", 0.1263, 0.3763, 0.4183], ["As", 0.3756, 0.1368, 0.4217], ["As", 0.1108, 0.8861, 0.4231], ["As", 0.3535, 0.6582, 0.4147], ["As", 0.6235, 0.3877, 0.4239], ["As", 0.8612, 0.1214, 0.4309], ["As", 0.6036, 0.9019, 0.419], ["As", 0.8696, 0.6286, 0.4148], ["In", 0.9955, 0.2418, 0.3764], ["In", 0.2528, 0.0046, 0.3747], ["In", 0.0048, 0.7515, 0.372], ["In", 0.2572, 0.5061, 0.3723], ["In", 0.5032, 0.2559, 0.3743], ["In", 0.7472, 0.0004, 0.3741], ["In", 0.5047, 0.7576, 0.3715], ["In", 0.7472, 0.4955, 0.3712], ["As", 0.125, 0.125, 0.3259], ["As", 0.375, 0.375, 0.3259], ["As", 0.125, 0.625, 0.3259], ["As", 0.375, 0.875, 0.3259], ["As", 0.625, 0.125, 0.3259], ["As", 0.875, 0.375, 0.3259], ["As", 0.625, 0.625, 0.3259], ["As", 0.875, 0.875, 0.3259], ["In", 0.0, 0.0, 0.2793], ["In", 0.25, 0.25, 0.2793], ["In", 0.0, 0.5, 0.2793], ["In", 0.25, 0.75, 0.2793], ["In", 0.5, 0.0, 0.2793], ["In", 0.75, 0.25, 0.2793], ["In", 0.5, 0.5, 0.2793], ["In", 0.75, 0.75, 0.2793], ["As", 0.125, 0.375, 0.2328], ["As", 0.375, 0.125, 0.2328], ["As", 0.125, 0.875, 0.2328], ["As", 0.375, 0.625, 0.2328], ["As", 0.625, 0.375, 0.2328], ["As", 0.875, 0.125, 0.2328], ["As", 0.625, 0.875, 0.2328], ["As", 0.875, 0.625, 0.2328], ["In", 0.0, 0.25, 0.1862], ["In", 0.25, 0.0, 0.1862], ["In", 0.0, 0.75, 0.1862], ["In", 0.25, 0.5, 0.1862], ["In", 0.5, 0.25, 0.1862], ["In", 0.75, 0.0, 0.1862], ["In", 0.5, 0.75, 0.1862], ["In", 0.75, 0.5, 0.1862], ["As", 0.125, 0.125, 0.1397], ["As", 0.375, 0.375, 0.1397], ["As", 0.125, 0.625, 0.1397], ["As", 0.375, 0.875, 0.1397], ["As", 0.625, 0.125, 0.1397], ["As", 0.875, 0.375, 0.1397], ["As", 0.625, 0.625, 0.1397], ["As", 0.875, 0.875, 0.1397], ["In", 0.997, 0.0042, 0.0959], ["In", 0.2526, 0.2483, 0.0917], ["In", 0.0062, 0.4963, 0.0941], ["In", 0.2574, 0.7419, 0.092], ["In", 0.5008, 0.0005, 0.0918], ["In", 0.7451, 0.2513, 0.0909], ["In", 0.5039, 0.4997, 0.0907], ["In", 0.7483, 0.7482, 0.0932], ["As", 0.13, 0.3764, 0.0452], ["As", 0.3744, 0.12, 0.0419], ["As", 0.1168, 0.8719, 0.0534], ["As", 0.3978, 0.639, 0.0427], ["As", 0.6173, 0.3688, 0.0398], ["As", 0.8839, 0.1294, 0.0474], ["As", 0.626, 0.8741, 0.0437], ["As", 0.8807, 0.6246, 0.0497], ["In", 0.0125, 0.2456, 0.9965], ["In", 0.2346, 0.9888, 0.0043], ["In", 0.9852, 0.7648, 0.0037], ["In", 0.2706, 0.5018, 0.0041], ["In", 0.4746, 0.2476, 0.9878], ["In", 0.7746, 0.9854, 0.004], ["In", 0.4996, 0.7974, 0.9849], ["In", 0.7794, 0.4803, 0.0046], ["O", 0.1209, 0.1071, 0.5923], ["O", 0.9118, 0.4245, 0.6814], ["O", 0.7473, 0.4766, 0.5914], ["O", 0.756, 0.3061, 0.5432], ["Ta", 0.3218, 0.4021, 0.6388], ["Ta", 0.7558, 0.6484, 0.9207], ["O", 0.3014, 0.004, 0.9123], ["O", 0.149, 0.7554, 0.8922], ["Ta", 0.2778, 0.3372, 0.8233], ["O", 0.3966, 0.2514, 0.5088], ["O", 0.4941, 0.1732, 0.5872], ["O", 0.9748, 0.0226, 0.9144], ["O", 0.5488, 0.0704, 0.8816], ["O", 0.2992, 0.6036, 0.9433], ["O", 0.7193, 0.0882, 0.5867], ["Ta", 0.1243, 0.7746, 0.7676], ["O", 0.5235, 0.6822, 0.9369], ["O", 0.3166, 0.6647, 0.6357], ["Ta", 0.2507, 0.2991, 0.9261], ["O", 0.8693, 0.7049, 0.6005], ["O", 0.928, 0.4116, 0.9797], ["O", 0.9247, 0.8843, 0.6388], ["O", 0.5054, 0.0285, 0.7328], ["Ta", 0.871, 0.8972, 0.9112], ["O", 0.303, 0.0063, 0.4989], ["Ta", 0.9956, 0.7407, 0.6371], ["O", 0.1779, 0.1817, 0.8967], ["Ta", 0.515, 0.7821, 0.5262], ["O", 0.4693, 0.4136, 0.6498], ["O", 0.5811, 0.49, 0.7769], ["Ta", 0.188, 0.0412, 0.5398], ["O", 0.0944, 0.0347, 0.6768], ["O", 0.6224, 0.1785, 0.9696], ["O", 0.7281, 0.2097, 0.7985], ["O", 0.3302, 0.3579, 0.9736], ["O", 0.8889, 0.8825, 0.9735], ["O", 0.3868, 0.7496, 0.4993], ["O", 0.5373, 0.824, 0.6565], ["O", 0.8264, 0.5997, 0.5288], ["O", 0.4865, 0.4706, 0.9126], ["O", 0.5465, 0.2443, 0.762], ["O", 0.2232, 0.8545, 0.5425], ["Ta", 0.6191, 0.4371, 0.6207], ["O", 0.0931, 0.805, 0.6746], ["Ta", 0.2083, 0.9153, 0.6823], ["O", 0.0571, 0.9769, 0.5231], ["O", 0.0236, 0.593, 0.6595], ["O", 0.8405, 0.5147, 0.9205], ["O", 0.0909, 0.741, 0.5952], ["O", 0.6797, 0.4855, 0.673], ["O", 0.2489, 0.4919, 0.6812], ["O", 0.3137, 0.7996, 0.6996], ["Ta", 0.223, 0.7582, 0.9459], ["O", 0.0744, 0.5427, 0.5084], ["O", 0.319, 0.0432, 0.5812], ["Ta", 0.614, 0.4284, 0.8844], ["O", 0.1346, 0.1188, 0.9717], ["O", 0.7167, 0.9397, 0.6526], ["O", 0.7239, 0.8039, 0.9168], ["Ta", 0.6248, 0.9279, 0.8918], ["O", 0.0521, 0.6872, 0.8166], ["O", 0.1127, 0.3617, 0.9434], ["O", 0.9566, 0.5076, 0.7828], ["O", 0.6645, 0.2903, 0.6227], ["O", 0.7109, 0.6161, 0.9718], ["O", 0.155, 0.4408, 0.6166], ["Ta", 0.4108, 0.3836, 0.5375], ["Ta", 0.3067, 0.6458, 0.6991], ["O", 0.1637, 0.9037, 0.7414], ["O", 0.8466, 0.8148, 0.4967], ["Ta", 0.8043, 0.7498, 0.5512], ["O", 0.9604, 0.844, 0.8684], ["O", 0.647, 0.9851, 0.7968], ["O", 0.3731, 0.9734, 0.8407], ["O", 0.124, 0.6848, 0.9782], ["Ta", 0.4774, 0.6974, 0.6344], ["Ta", 0.0696, 0.4452, 0.6696], ["O", 0.1462, 0.964, 0.8644], ["O", 0.7485, 0.0187, 0.94], ["O", 0.2416, 0.8665, 0.6264], ["Ta", 0.8441, 0.451, 0.5461], ["O", 0.3466, 0.4477, 0.5861], ["O", 0.3059, 0.0332, 0.6685], ["Ta", 0.6195, 0.0981, 0.7594], ["Ta", 0.3859, 0.1071, 0.6248], ["O", 0.3874, 0.202, 0.9264], ["O", 0.1485, 0.4423, 0.8239], ["O", 0.9694, 0.7665, 0.7571], ["O", 0.8738, 0.638, 0.8468], ["O", 0.865, 0.402, 0.4898], ["O", 0.4245, 0.5993, 0.848], ["O", 0.7011, 0.0672, 0.7146], ["Ta", 0.9736, 0.4348, 0.9232], ["O", 0.2258, 0.6153, 0.561], ["O", 0.3463, 0.7695, 0.8965], ["O", 0.612, 0.1713, 0.5125], ["Ta", 0.2518, 0.7603, 0.585], ["Ta", 0.5912, 0.9512, 0.6874], ["O", 0.5965, 0.6913, 0.4856], ["O", 0.3277, 0.8289, 0.9808], ["O", 0.3545, 0.2041, 0.8413], ["Ta", 0.3966, 0.0962, 0.8801], ["O", 0.7735, 0.9524, 0.871], ["O", 0.9069, 0.1125, 0.6292], ["O", 0.3757, 0.4243, 0.7979], ["O", 0.5623, 0.5914, 0.6109], ["Ta", 0.6331, 0.3435, 0.7898], ["O", 0.5291, 0.7096, 0.7868], ["O", 0.3563, 0.6014, 0.7526], ["O", 0.957, 0.2795, 0.7995], ["O", 0.7661, 0.7544, 0.7947], ["Ta", 0.0074, 0.6939, 0.8737], ["O", 0.0684, 0.2849, 0.6591], ["Ta", 0.0533, 0.14, 0.6402], ["O", 0.1858, 0.2781, 0.7829], ["Ta", 0.6404, 0.2087, 0.5712], ["O", 0.4594, 0.6296, 0.6868], ["O", 0.5791, 0.8403, 0.8489], ["O", 0.6235, 0.8502, 0.7331], ["O", 0.2829, 0.3855, 0.8823], ["O", 0.5501, 0.3493, 0.8412], ["Ta", 0.1437, 0.4876, 0.5537], ["O", 0.6831, 0.334, 0.9189], ["O", 0.8679, 0.2143, 0.9583], ["Ta", 0.6345, 0.8247, 0.7902], ["O", 0.1665, 0.1712, 0.5138], ["Ta", 0.4579, 0.5734, 0.7923], ["O", 0.2359, 0.3896, 0.5258], ["O", 0.7477, 0.3965, 0.8367], ["O", 0.1478, 0.9042, 0.9505], ["Ta", 0.0619, 0.3868, 0.7819], ["O", 0.3141, 0.2478, 0.6376], ["O", 0.5117, 0.0425, 0.6507], ["O", 0.8146, 0.6071, 0.7379], ["Ta", 0.2685, 0.8728, 0.8589], ["O", 0.0465, 0.5563, 0.9013], ["O", 0.6559, 0.7553, 0.5592], ["O", 0.1702, 0.6639, 0.7346], ["O", 0.9361, 0.3395, 0.8804], ["Ta", 0.8399, 0.2743, 0.8386], ["O", 0.4414, 0.4924, 0.503], ["O", 0.4251, 0.7608, 0.5794], ["O", 0.0937, 0.4207, 0.7264], ["Ta", 0.8971, 0.6553, 0.7884], ["Ta", 0.8218, 0.9831, 0.6158], ["O", 0.2354, 0.7979, 0.811], ["O", 0.9832, 0.4386, 0.5681], ["Ta", 0.4195, 0.6176, 0.9067], ["O", 0.9069, 0.7208, 0.9236], ["O", 0.5466, 0.3779, 0.5668], ["Ta", 0.7922, 0.4769, 0.7104], ["O", 0.789, 0.1741, 0.8766], ["O", 0.83, 0.9028, 0.5675], ["O", 0.5395, 0.9052, 0.9375], ["Ta", 0.1266, 0.0398, 0.9176], ["Ta", 0.7416, 0.1792, 0.9338], ["O", 0.5278, 0.927, 0.5171], ["O", 0.7483, 0.3755, 0.7485], ["O", 0.6619, 0.5762, 0.881]]}, "definitions": "The barrier for holes is the channel's valence edge less the insulator's, and that for electrons is the insulator's conduction edge less the channel's. By our own rule, the glass's valence edge passes over one filled level for every 20 anions, which in oxides usually puts it 0.2 to 0.7 eV under the highest, and with nitrogen can put it further. Its conduction edge passes over up to as many empty levels that are spread over fewer than ten atoms.", "run_times": ["r²SCAN and HSE06 on the channel's crystal in our DFT code (8 atoms): 52 s on 16 vCPUs (AMD EPYC).", "melt, quench and vibrations of the glass with PET-MAD, 6 runs (98 atoms): 900 to 1,981 s each on 4 vCPUs (AMD EPYC, Intel Xeon).", "r²SCAN relaxation of the glass in our DFT code, 6 runs (98 atoms): 135 to 507 s each on 16 vCPUs (AMD EPYC, Intel Xeon).", "levels of the glass in our DFT code, once with HSE06 and twice with dielectric-dependent PBE0, 6 runs (98 atoms): 205 to 414 s each on 16 vCPUs (AMD EPYC).", "melt and quench of the insulator on the channel with PET-MAD, 10 runs (247 atoms): 694 to 2,693 s each on 16 vCPUs (AMD EPYC, Intel Xeon).", "r²SCAN relaxation of the stack in our DFT code, 10 runs (247 atoms): 261 to 708 s each on 16 vCPUs (AMD EPYC, Intel Xeon)."]}